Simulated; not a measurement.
{"material": "amorphous Si₆₀Al₄₀ oxynitride with 45% N", "family": "silicate glasses and oxynitrides", "design": {"base": "Si", "second": "Al", "second_percent": 40, "third": null, "third_percent": 0, "fourth": null, "fourth_percent": 0, "nitrogen": 45}, "nominal_atomic_percent": {"Al": 16.2, "N": 26.78, "O": 32.73, "Si": 24.3}, "method": "One cell of this glass, which learned potentials quenched from the melt and DFT then relaxed. One cell's values scatter about the glass's. Springs kept the hot anions from pairing. So fast a quench leaves more disorder than a real glass has, and the composition may really crystallise or unmix. VASP then calculated the cells in r²SCAN+rVV10 at one k-point, without spin. A cell counts as relaxed if no force is over 0.15 eV/Å. A learned potential proposes how the ions follow a strain or a field, and directions in which it slides are pinned. That can leave one cell's modulus a fifth too high. The moduli are Voigt's averages, an upper bound. Neighbours are counted within 1.32 times the cation's usual distance to its three nearest anions, and their means are over the cations. The mean bond length averages each kind of bond's median. The formation energy is from the elements' crystals and molecules, whose runs had their own cutoff and k-meshes, with no correction. The electrons' responses are plain r²SCAN's. The spectrum is of independent electrons on a finer mesh, with the empty bands raised by HSE06's shift. Tauc's line is fitted where α is 30,000 to 200,000 per cm, and no gap is given where it ends well below the cells' lowest transitions. The index is at 633 nm, from ε∞ in a finite field, with that spectrum's dispersion.", "check_against_measurements": {"summary": "Against measurements on dense films and bulk glasses of oxides and oxynitrides, this method's mean error, and its root-mean-square error in a change, were: density 1% low and 5% (45 cases); Young's modulus 18% low and 21% (29 cases); index 1% high and 3% (34 cases); dielectric constant κ 3% low and 37% (76 cases); Tauc gap 13% low and 23% (31 cases, and 1 with no value). Over amorphous materials of all sorts, they were 1% high and 2% for 50 bond lengths, and 1% high and 13% for 53 coordination numbers. No formation energy or thermal conductivity was compared.", "properties": {"density": {"bar": "met", "least_change_taken_as_resolved": "12%"}, "Young's modulus": {"bar": "missed, with an error in a change of 21% (23% among films), against a bar of 11% and 64% for predicting no change", "least_change_taken_as_resolved": "26%"}, "refractive index": {"bar": "missed, with an error in a change of 4.1% among films, against a bar of 3.5% and 19% for predicting no change", "least_change_taken_as_resolved": "7%"}, "dielectric constant κ": {"bar": "missed, with an error in a change of 37% (45% among films), against a bar of 15% and 90% for predicting no change", "least_change_taken_as_resolved": "45%"}, "Tauc gap": {"bar": "missed, with an error in a change of 23%, against a bar of 9% and 39% for predicting no change", "least_change_taken_as_resolved": "26%"}, "mean bond length": {"bar": "missed, with an error in a change of 2.7% among films, against a bar of 2% and 22% for predicting no change", "least_change_taken_as_resolved": "4%"}, "mean coordination number": {"bar": "missed, with an error in a change of 13% (15% among films), against a bar of 10% and 69% for predicting no change", "least_change_taken_as_resolved": "17%"}}}, "atoms_in_the_cell": {"Al": 16, "N": 28, "O": 34, "Si": 26}, "density_g_per_cm3": 2.904, "youngs_modulus_gpa": 174.074, "mean_coordination": 4.048, "mean_bond_length_angstrom": 1.75, "formation_energy_ev_per_atom": -2.136, "static_dielectric_constant": 7.562, "refractive_index": 1.795, "tauc_gap_ev": 5.337, "bulk_modulus_gpa": 120.542, "shear_modulus_gpa": 69.114, "electronic_dielectric_constant": 3.155, "hse06_gap_between_levels_at_gamma_ev": 4.711, "failures": [], "structure_from_the_learned_potential": {"cubic_cell_side_angstrom": 10.643, "positions_angstrom": {"Al": [[7.877, 5.561, 8.935], [4.073, 2.097, 10.212], [5.382, 9.923, 6.138], [2.968, 5.934, 7.646], [3.313, 6.014, 2.643], [7.202, 1.644, 2.649], [2.375, 9.375, 5.8], [4.27, 8.368, 3.677], [0.761, 1.877, 8.49], [0.61, 6.776, 9.712], [1.41, 4.684, 4.722], [1.495, 1.528, 4.022], [10.585, 3.352, 6.001], [9.835, 4.249, 10.415], [5.638, 2.343, 7.444], [4.566, 5.414, 5.446]], "N": [[10.042, 2.395, 7.369], [4.395, 4.479, 2.368], [4.671, 8.794, 0.133], [2.916, 3.163, 0.451], [1.929, 4.702, 2.856], [7.952, 3.17, 3.403], [9.225, 9.489, 5.25], [2.557, 7.695, 2.059], [8.259, 0.117, 2.837], [1.506, 6.975, 8.117], [2.489, 2.155, 7.808], [2.999, 1.872, 2.9], [10.515, 1.599, 3.12], [0.12, 5.34, 6.152], [0.135, 8.272, 0.307], [10.04, 4.019, 1.592], [1.676, 2.836, 5.331], [9.377, 6.208, 9.897], [7.456, 7.744, 0.817], [0.129, 9.316, 2.921], [2.798, 4.994, 6.02], [1.123, 8.083, 5.474], [8.286, 3.611, 9.451], [3.903, 0.523, 9.346], [9.512, 7.356, 6.922], [1.274, 5.499, 0.245], [6.462, 6.901, 9.062], [6.908, 5.72, 2.633]], "O": [[2.135, 9.862, 0.518], [0.64, 3.395, 9.578], [3.99, 6.654, 4.17], [8.428, 5.608, 4.755], [8.102, 8.114, 3.484], [6.01, 4.653, 4.911], [5.225, 8.913, 7.564], [6.392, 4.394, 0.327], [7.872, 9.793, 7.468], [5.043, 6.42, 0.806], [5.624, 1.217, 3.274], [7.303, 2.321, 7.155], [8.573, 1.064, 9.115], [1.336, 10.534, 4.864], [7.204, 1.969, 0.899], [5.689, 8.189, 2.768], [4.699, 6.405, 7.013], [4.801, 0.814, 6.889], [2.566, 10.03, 7.324], [3.031, 4.748, 8.92], [4.52, 3.352, 6.608], [4.761, 0.893, 0.869], [5.653, 2.588, 9.344], [3.787, 9.89, 2.541], [0.089, 6.599, 2.448], [8.858, 9.039, 9.61], [10.335, 3.89, 4.281], [10.219, 0.217, 0.818], [7.072, 7.611, 6.39], [3.999, 9.305, 5.128], [8.119, 5.09, 7.287], [6.639, 9.914, 4.962], [0.708, 0.253, 9.203], [6.545, 10.298, 9.749]], "Si": [[6.955, 3.007, 10.385], [0.764, 8.015, 1.998], [7.316, 4.696, 3.974], [8.976, 7.76, 10.61], [3.346, 0.664, 7.811], [0.166, 9.264, 4.654], [5.891, 7.459, 7.544], [3.306, 8.961, 1.186], [7.074, 7.412, 2.488], [8.446, 8.595, 6.518], [7.953, 9.655, 4.067], [9.639, 3.105, 3.023], [9.912, 0.174, 2.411], [2.056, 4.21, 10.08], [0.614, 10.036, 10.544], [0.543, 6.999, 6.707], [5.028, 10.355, 10.231], [5.925, 7.523, 10.591], [0.61, 5.171, 1.812], [5.713, 5.129, 1.585], [9.059, 5.819, 6.213], [8.569, 2.399, 8.135], [2.879, 3.264, 6.505], [3.075, 3.43, 2.16], [7.97, 10.234, 9.008], [4.296, 0.858, 2.506]]}}, "structure_relaxed_by_dft": {"cubic_cell_side_angstrom": 10.626, "positions_angstrom": {"Al": [[7.843, 5.54, 8.937], [4.073, 2.086, 10.201], [5.405, 9.921, 6.17], [2.971, 5.932, 7.631], [3.328, 6.023, 2.625], [7.175, 1.634, 2.66], [2.382, 9.351, 5.795], [4.377, 8.394, 3.727], [0.755, 1.861, 8.461], [0.611, 6.766, 9.683], [1.402, 4.682, 4.71], [1.485, 1.524, 4.013], [10.556, 3.351, 5.973], [9.833, 4.252, 10.391], [5.627, 2.353, 7.425], [4.558, 5.419, 5.435]], "N": [[10.025, 2.379, 7.336], [4.402, 4.459, 2.382], [4.645, 8.765, 0.135], [2.918, 3.16, 0.449], [1.931, 4.704, 2.845], [7.936, 3.152, 3.424], [9.226, 9.496, 5.248], [2.507, 7.643, 1.992], [8.231, 0.107, 2.817], [1.511, 6.974, 8.095], [2.484, 2.161, 7.789], [2.98, 1.858, 2.892], [10.49, 1.592, 3.116], [0.116, 5.33, 6.147], [0.128, 8.259, 0.288], [10.015, 4.005, 1.585], [1.671, 2.842, 5.315], [9.359, 6.193, 9.868], [7.458, 7.728, 0.813], [0.121, 9.298, 2.904], [2.789, 5.006, 5.997], [1.133, 8.057, 5.447], [8.28, 3.604, 9.433], [3.902, 0.522, 9.327], [9.496, 7.358, 6.911], [1.238, 5.468, 0.225], [6.443, 6.881, 9.063], [6.926, 5.702, 2.626]], "O": [[2.122, 9.873, 0.546], [0.635, 3.362, 9.559], [4.015, 6.68, 4.144], [8.418, 5.601, 4.757], [8.132, 8.088, 3.494], [6.001, 4.655, 4.911], [5.227, 8.916, 7.598], [6.387, 4.416, 0.305], [7.829, 9.803, 7.445], [5.031, 6.418, 0.845], [5.601, 1.194, 3.284], [7.288, 2.309, 7.134], [8.555, 1.069, 9.108], [1.356, 10.508, 4.839], [7.168, 1.988, 0.917], [5.739, 8.203, 2.751], [4.685, 6.416, 7.003], [4.792, 0.826, 6.875], [2.542, 10.017, 7.321], [3.016, 4.727, 8.885], [4.514, 3.364, 6.589], [4.733, 0.867, 0.881], [5.647, 2.594, 9.325], [3.778, 9.837, 2.573], [0.063, 6.586, 2.43], [8.846, 9.021, 9.566], [10.324, 3.897, 4.257], [10.182, 0.214, 0.805], [7.054, 7.603, 6.392], [4.025, 9.294, 5.17], [8.088, 5.085, 7.286], [6.632, 9.872, 4.96], [0.701, 0.244, 9.177], [6.54, 10.273, 9.766]], "Si": [[6.948, 3.012, 10.366], [0.751, 7.996, 1.975], [7.31, 4.684, 3.978], [8.957, 7.741, 10.566], [3.331, 0.668, 7.799], [0.176, 9.242, 4.635], [5.879, 7.452, 7.553], [3.278, 8.928, 1.192], [7.109, 7.391, 2.486], [8.429, 8.6, 6.505], [7.954, 9.638, 4.058], [9.617, 3.099, 3.015], [9.885, 0.171, 2.4], [2.047, 4.189, 10.055], [0.609, 10.022, 10.525], [0.544, 6.989, 6.69], [5.009, 10.321, 10.212], [5.911, 7.513, 10.59], [0.601, 5.158, 1.806], [5.715, 5.113, 1.593], [9.037, 5.818, 6.218], [8.557, 2.395, 8.111], [2.873, 3.272, 6.486], [3.075, 3.422, 2.159], [7.949, 10.223, 8.994], [4.273, 0.835, 2.511]]}}, "run_times": ["melt and quench on the learned potential PET-MAD-S 1.6 (with VASP's single points, to correct its pressure), 6 runs (96 to 104 atoms): 3,154 to 9,317 s each on 4 vCPUs (AMD EPYC, Intel Xeon).", "r²SCAN+rVV10 relaxation in VASP, 6 runs (96 to 104 atoms): 161 to 376 s each on 16 vCPUs (AMD EPYC, Intel Xeon).", "r²SCAN response to a field in VASP, 4 runs (96 to 104 atoms): 766 to 972 s each on 16 vCPUs (AMD EPYC).", "r²SCAN+rVV10 force constants in VASP, 4 runs (96 to 104 atoms): 290 to 667 s each on 16 vCPUs (AMD EPYC).", "r²SCAN+rVV10 elastic constants in VASP, 6 runs (96 to 104 atoms): 404 to 1,845 s each on 16 vCPUs (AMD EPYC).", "HSE06 levels in VASP, 4 runs (96 to 104 atoms): 107 to 151 s each on 16 vCPUs (AMD EPYC, Intel Xeon).", "r²SCAN optical spectrum in VASP, 4 runs (96 to 104 atoms): 411 to 618 s each on 16 vCPUs (AMD EPYC, Intel Xeon)."]}